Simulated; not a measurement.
{"reaction": "[Pd(OH)₃(H₂O)₃]⁺ + 2 e⁻ ⇌ [Pd(OH)₃(H₂O)]⁻ + 2 H₂O", "what": "Reduction of Pd(IV) with only water's ligands, at a net charge of +1, to Pd(II), with no proton", "about": "An equilibrium in water at 25 °C and infinite dilution, of the sort that decides what wet etches, cleans and polishes dissolve and keep in solution. A complex here has one central atom, and is given in its lowest form found, with whatever number of bound waters that has. Ions and ligands are crossed to fill series, so many of these species would really precipitate, polymerise or react further, or form too slowly to be seen, and none of that is considered.", "series": ["Reduction of M(IV) with only water's ligands, at a net charge of +1, to M(II), with no proton", "Reduction of Pd(IV) with only water's ligands, at a net charge of q, to Pd(II), with no proton"], "method": {"solvent": "There are two models of the water, both inside a continuum. The fuller one gives each solute 12 explicit outer waters, beyond any that are bound to its centre. The other has no outer waters. The continuum has no hydrogen bonds, and hydrates small or highly charged ions too weakly, so without outer waters a reaction that neutralises charge is often too favourable by many powers of ten.", "structures": "The learned potential OrbMol-v2, with a cheap continuum and corrections from DFT, searched the number of bound waters, the donors, the protons' places, the shape and the conformation. The lowest forms were then relaxed in B3LYP-D4 by PySCF, in C-PCM water with SMD's radii, with def2-SVP on H to F, def2-TZVP on heavier atoms (less the main groups' f functions), and diffuse functions on N, chalcogens and halogens. They were ranked by their free energy in ωB97M-V, the main method, less 8 kJ/mol for each bound water, which is our estimate of its gain from outer waters. The lowest was given outer waters, as were any close second and any likely form with one or two more bound waters, which may last only among outer ones. The lowest of those was then taken, by that method and the potential's vibrations, or by DFT's own where those were in doubt. It's used in every method. The model with no outer waters uses the form from which that cluster was begun, which needn't be its own lowest. Except under its clusters, a species is described below as it is with no outer waters.", "outer_waters": "The learned potential searched about 250 arrangements of the outer waters on that form, and B3LYP-D4 relaxed the whole of the likeliest cluster in which the solute keeps its protons and ligands. Its vibrations are from one-sided differences of DFT's forces, less the potential's estimate of their anharmonic error. A solute X has the chemical potential of X(H₂O)₁₂, less that of (H₂O)₁₂ at a twelfth of the liquid's concentration. One minimum so stands for the liquid's many arrangements. Bound waters may come off as it relaxes, which leaves more than 12 outer ones, and those further ones are subtracted at water's own chemical potential. The solute's conformation isn't searched again among the waters, so it may keep an inner hydrogen bond that they would really open. A free ligand, or an ion with only water's ligands, usually has the mean of two or three independent searches. Any CCSD(T) value with outer waters is ωB97M-V's, plus what CCSD(T) changes in the reaction without them, in which each proton is for this counted as H₃O⁺ less H₂O. There is none if a species has another form among the waters.", "free_energies": "All methods share the terms for nuclear motion: a rigid rotor with B3LYP-D4's unscaled harmonic vibrations, from differences of its forces, with Grimme's free-rotor entropy for modes under about 100 cm⁻¹. Small imaginary wavenumbers, which waters' nearly free turns often give, count as real. The terms include the spin's multiplicity and the symmetry number, which for a complex and its clusters is that of its donors on the nearest ideal polyhedron, halved if it's chiral and its ligand isn't. A linear complex has the whole molecule's, if that is larger. Other forms, conformers and orbital degeneracy aren't counted. Solutes are at 1 mol/L, and water is the pure liquid.", "stand_ins": "So it searched again, with a closed-shell element standing in for the centre, for the forms and outer waters of [Pd(OH)₃(H₂O)]⁻. DFT relaxed both results with the real element, and the second was taken if it was clearly lower or a new form.", "energies": "Final energies are single points by PySCF, in the def2-TZVPD basis with density fitting, in SMD's continuum of water at 25 °C, with SMD18's radii for Br and I and at least 2 Å for each metal. Elements past Kr have def2's scalar-relativistic core potentials, and there is no other relativity, no spin–orbit coupling and no counterpoise correction. The second continuum is C-PCM, with 1.2 times the van der Waals radii (1.32 Å for H, and at least 2.4 Å for metals) and no surface tensions. The values in a vacuum are on the same structures. There most ions with two or more negative charges don't bind their last electrons, which only the basis holds in. CCSD(T) is a composite estimate of its basis limit in a vacuum, with ωB97M-V's solvation energy added: Hartree–Fock in quadruple zeta, MP2's correlation extrapolated from triple and quadruple zeta (both by PySCF), and Psi4's DLPNO-CCSD(T) less its local MP2 in triple zeta, with its normal cut-offs, but for a tight one on pairs and looser ones on triples. The bases are jun-cc-pV(n+d)Z for H, B to F and Al to Cl, cc-pwCVnZ for the d block, and aug-cc-pwCVnZ less its highest diffuse shell for the heavier p block, with core potentials from Cu on. The d block's outer cores and the heavier p block's d shells are correlated, and other cores are frozen. On 14 small reactions of ours, the local approximation was 0.014 eV (0.6% of their mean size) from canonical CCSD(T) on average, and at most 0.04 eV (3%), and bound every complex a little too weakly.", "water": "With outer waters, a water molecule's chemical potential is the step from (H₂O)₁₂ to (H₂O)₁₃, by the means of about 16 searches of each. Without them, it's that of one molecule in the continuum, at 55.34 mol/L.", "protons": "With outer waters, the proton's chemical potential is calculated, as the step from (H₂O)₁₂ to H⁺(H₂O)₁₂. Without them it isn't calculated: its hydration free energy is −1112.5 kJ/mol, which Tissandier and colleagues derived from measurements (as given by Kelly, Cramer and Truhlar, J. Phys. Chem. B 111, 408).", "electrons": "The electron is at the standard hydrogen electrode, with H₂ gas at 1 bar calculated in the same method.", "properties": "Charges, spins and Wiberg's bond orders are of ωB97M-V's orbitals in SMD, in intrinsic atomic orbitals that are built on the free atoms' Hartree–Fock orbitals. The frontier levels are that calculation's too, where the lowest empty one is often a diffuse state, and the dipole is about the centre of mass.", "tests": "Of 464 species that were searched again with twice the starts, 13 came out over 14 kJ/mol lower with outer waters, which is 2.5 powers of ten in a constant, and 13 as much higher. The largest fall was 25 kJ/mol. Of 925 searches of outer waters on ions that had several, 1 ended over 25 kJ/mol above their middle one, or the lower of two. Such a stray is left out, but wouldn't be noticed in a complex with a ligand, which nearly always has only one. In 189 reactions with no outer waters, ωB97M-V/def2-QZVPPD was 2.9 kJ/mol from the main method on average (4.2% of their free energies' mean size). In 189 reactions with no outer waters, ωB97M-V by Psi4 was 0.9 kJ/mol from the main method on average (1.3% of their free energies' mean size).", "runs": "The runs below include those on rival forms, whose warnings needn't apply to the forms that are used."}, "results": [{"model": "with 12 outer waters", "equation": "[Pd(OH)₃(H₂O)₃]⁺ + 2 e⁻ ⇌ [Pd(OH)₃(H₂O)]⁻ + 2 H₂O", "known_error": "Against 76 potentials that were measured, or follow from measured constants, ωB97M-V's values with 12 outer waters were 0.20 V off on average (34% of their mean size), with a mean error of +0.12. The other methods' average misses were: PBE0-D3(BJ) 0.19, r²SCAN-D4 0.31, CCSD(T) 0.08 (on 12). Between like-charged cases that differ only in the ion or the ligand, the 104 changes were off by 35% of their measured mean size, and 96% of the 83 of 0.2 V or more had the right sign. Within one oxidation state, the 46 changes were off by 14% of their measured mean size, and 100% of the 35 of 0.2 V or more had the right sign. The check of ωB97M-V, whose marks were 0.3 V, 50% and 85%, was passed. For the 47 with only water's ligands, the mean error was +0.14, with a standard deviation of 0.27. Too few have this case's charges or this ion to give an error for those.", "scatter": "Independent searches of one solute's outer waters scatter by about 6 kJ/mol, which here is a standard deviation of about 0.02 in the value.", "standard potential against the hydrogen electrode, in V": {"ωB97M-V": 1.24, "PBE0-D3(BJ)": 1.24, "r²SCAN-D4": 0.84, "CCSD(T)": 1.11}, "agreement": "The 4 methods agree in sign, and span 0.40, or 32% of ωB97M-V's value. They share the structures and the model of the water, whose errors aren't in that spread."}, {"model": "with no outer waters", "equation": "[Pd(OH)₃(H₂O)₃]⁺ + 2 e⁻ ⇌ [Pd(OH)₃(H₂O)]⁻ + 2 H₂O", "known_error": "Against 76 potentials that were measured, or follow from measured constants, ωB97M-V's values with no outer waters were 0.47 V off on average (83% of their mean size), with a mean error of +0.43. The other methods' average misses were: PBE0-D3(BJ) 0.36, r²SCAN-D4 0.27, LC-ωPBE-D3(BJ) 0.44, CCSD(T) 0.29 (on 12). Between like-charged cases that differ only in the ion or the ligand, the 104 changes were off by 29% of their measured mean size, and 99% of the 83 of 0.2 V or more had the right sign. Within one oxidation state, the 46 changes were off by 18% of their measured mean size, and 100% of the 35 of 0.2 V or more had the right sign. The check of ωB97M-V, whose marks were 0.3 V, 50% and 85%, was missed. For the 47 with only water's ligands, the mean error was +0.43, with a standard deviation of 0.37. Too few have this case's charges or this ion to give an error for those.", "standard potential against the hydrogen electrode, in V": {"ωB97M-V": 1.36, "PBE0-D3(BJ)": 1.11, "r²SCAN-D4": 0.78, "LC-ωPBE-D3(BJ)": 1.26, "CCSD(T)": 1.14}, "agreement": "The 5 methods agree in sign, and span 0.58, or 43% of ωB97M-V's value. They share the structures and the model of the water, whose errors aren't in that spread.", "in_another_continuum": {"ωB97M-V in C-PCM": 1.33}}], "free_energy's_parts_kJ_per_mol, with H₂ as the reductant": {"ωB97M-V energy in a vacuum": 2152.8, "ωB97M-V SMD solvation": -74.5, "the protons' cited hydration": -2225.1, "B3LYP-D4 nuclear motion, with spin and symmetry": -116.7, "total with no outer waters": -263.4, "ωB97M-V change to the model with outer waters": 24.8, "total with 12 outer waters": -238.6}, "species": [{"species": "[Pd(OH)₃(H₂O)₃]⁺", "spin": "singlet", "spins_tried": ["singlet"], "coordination_number": 6, "shape": "octahedral", "opposite_each_other": ["H₂O and OH", "H₂O and OH", "H₂O and OH"], "bonds_to_the_centre": [{"donor": "OH", "B3LYP-D4_lengths_Å": [1.927, 1.927, 1.927], "ωB97M-V_bond_orders": [0.63, 0.62, 0.63]}, {"donor": "H₂O", "B3LYP-D4_lengths_Å": [2.112, 2.114, 2.116], "ωB97M-V_bond_orders": [0.22, 0.22, 0.22]}], "ωB97M-V_charges_e": {"Pd": 1.65, "OH, on average": -0.4, "H₂O, on average": 0.18}, "most_positive_proton": {"on": "O", "ωB97M-V_charge_e": 0.448, "B3LYP-D4_bond_length_Å": 0.975}, "ωB97M-V_levels_eV": {"highest filled": -11.13, "lowest empty": -1.336}, "ωB97M-V_dipole_D": 5.51, "ωB97M-V_SMD_solvation_energy_kJ_per_mol": -342.1, "CCSD_T1_diagnostic": 0.019, "B3LYP-D4_zero_point_energy_kJ_per_mol": 308.8, "symmetry_number": 3, "searched": {"relaxations by the learned potential": 264, "constitutions ranked by DFT": 5, "forms that DFT began to relax": 5}, "B3LYP-D4_harmonic_wavenumbers_cm⁻¹": "100 122 147 158 160 169 188 200 206 226 230 236 254 259 301 382 384 391 596 599 601 657 661 666 770 783 783 1014 1017 1042 1590 1593 1597 3691 3693 3695 3719 3721 3722 3764 3765 3768", "B3LYP-D4_atoms_Å": "Pd 0.000 0.000 0.000; O 1.635 1.016 0.095; O -1.791 -1.120 -0.010; O 1.027 -1.792 0.452; O -0.207 0.313 2.082; O -1.009 1.597 -0.386; O 0.278 -0.326 -1.879; H 1.947 -1.590 0.705; H -2.571 -0.534 0.019; H -0.343 2.306 -0.446; H -0.180 0.404 -2.334; H -0.564 1.205 2.250; H 1.965 1.052 -0.821; H -1.870 -1.614 -0.847; H -0.849 -0.303 2.481; H 1.095 -2.369 -0.331", "its_clusters_with_outer_waters": [{"hydrogen_bonds_given_to_the_outer_waters": 8, "hydrogen_bonds_taken_from_them": 6, "ωB97M-V_charge_on_them_e": 0.36, "B3LYP-D4_bonds_to_the_centre_Å": {"OH": [1.949, 1.956, 1.963], "H₂O": [2.064, 2.064, 2.099]}, "ωB97M-V_chemical_potential_less_that_with_no_outer_waters_kJ_per_mol": -31.1}, {"hydrogen_bonds_given_to_the_outer_waters": 7, "hydrogen_bonds_taken_from_them": 4, "ωB97M-V_charge_on_them_e": 0.34, "B3LYP-D4_bonds_to_the_centre_Å": {"OH": [1.942, 1.95, 1.956], "H₂O": [2.033, 2.066, 2.093]}, "ωB97M-V_chemical_potential_less_that_with_no_outer_waters_kJ_per_mol": -38.0}, {"hydrogen_bonds_given_to_the_outer_waters": 8, "hydrogen_bonds_taken_from_them": 5, "ωB97M-V_charge_on_them_e": 0.36, "B3LYP-D4_bonds_to_the_centre_Å": {"OH": [1.945, 1.964, 1.968], "H₂O": [2.042, 2.071, 2.093]}, "ωB97M-V_chemical_potential_less_that_with_no_outer_waters_kJ_per_mol": -36.1}], "the_first_cluster's_B3LYP-D4_atoms_Å": "Pd 0.000 0.000 0.000; O 1.528 1.208 0.056; O -1.656 -1.289 0.048; O 1.302 -1.593 0.167; O -0.216 0.285 2.033; O -1.172 1.527 -0.348; O 0.190 -0.256 -1.937; H 1.930 -1.560 0.943; H -2.502 -0.756 0.017; H -0.913 2.213 0.311; H -0.341 0.453 -2.341; H -1.204 0.334 2.293; H 2.090 0.977 -0.716; H -1.623 -1.876 -0.771; H 0.156 -0.472 2.574; H 0.883 -2.510 0.149; O -3.570 0.536 0.130; H -4.279 0.684 -0.514; H -2.794 1.101 -0.140; O 3.003 -1.508 2.217; H 3.849 -1.973 2.132; H 3.202 -0.533 2.288; O -1.375 -3.104 2.174; H -0.623 -2.725 2.683; H -1.543 -2.432 1.478; O 0.664 -1.760 3.493; H 1.607 -1.814 3.206; H 0.672 -1.610 4.451; O -1.089 -2.742 -2.056; H -0.505 -1.981 -2.271; H -0.540 -3.336 -1.500; O 2.163 -5.925 0.392; H 1.946 -6.766 -0.039; H 2.314 -6.160 1.321; O -2.696 0.449 2.778; H -3.214 0.500 1.948; H -2.953 -0.412 3.193; O 3.065 1.153 2.258; H 2.496 1.210 1.442; H 3.880 1.628 2.037; O -3.244 -2.003 3.893; H -2.652 -2.525 3.298; H -4.138 -2.335 3.721; O 0.252 -3.994 0.051; H 0.910 -4.717 0.199; H -0.338 -3.974 0.836; O -0.318 3.184 1.773; H -0.070 2.345 2.202; H -1.046 3.529 2.314; O 2.831 0.269 -2.314; H 1.876 0.022 -2.376; H 2.958 0.957 -2.984"}, {"species": "[Pd(OH)₃(H₂O)]⁻", "spin": "singlet", "spins_tried": ["singlet"], "coordination_number": 4, "shape": "square planar", "opposite_each_other": ["H₂O and OH", "OH and OH"], "bonds_to_the_centre": [{"donor": "OH", "B3LYP-D4_lengths_Å": [1.993, 2.025, 2.026], "ωB97M-V_bond_orders": [0.48, 0.4, 0.4]}, {"donor": "H₂O", "B3LYP-D4_lengths_Å": [2.133], "ωB97M-V_bond_orders": [0.21]}], "ωB97M-V_charges_e": {"Pd": 0.93, "OH, on average": -0.69, "H₂O": 0.14}, "most_positive_proton": {"on": "O", "ωB97M-V_charge_e": 0.437, "B3LYP-D4_bond_length_Å": 0.972}, "ωB97M-V_levels_eV": {"highest filled": -8.531, "lowest empty": 0.798}, "ωB97M-V_dipole_D": 6.03, "ωB97M-V_SMD_solvation_energy_kJ_per_mol": -355.0, "CCSD_T1_diagnostic": 0.0213, "B3LYP-D4_zero_point_energy_kJ_per_mol": 164.1, "symmetry_number": 2, "searched": {"relaxations by the learned potential": 528, "constitutions ranked by DFT": 8, "forms that DFT began to relax": 12}, "B3LYP-D4_harmonic_wavenumbers_cm⁻¹": "68 93 143 148 159 183 204 206 234 352 464 472 509 525 669 787 825 912 1578 3735 3783 3792 3795 3809", "B3LYP-D4_atoms_Å": "Pd 0.000 0.000 0.000; O 1.376 -1.395 -0.362; O -1.440 -1.230 -0.720; O 1.336 1.333 0.734; O -1.517 1.463 0.326; H 2.243 -1.013 -0.158; H -1.009 -2.054 -0.990; H 2.140 0.865 1.003; H -2.368 1.063 0.573; H -1.287 2.057 1.060", "its_clusters_with_outer_waters": [{"hydrogen_bonds_given_to_the_outer_waters": 5, "hydrogen_bonds_taken_from_them": 6, "ωB97M-V_charge_on_them_e": -0.41, "B3LYP-D4_bonds_to_the_centre_Å": {"OH": [2.008, 2.019, 2.044], "H₂O": [2.098]}, "ωB97M-V_chemical_potential_less_that_with_no_outer_waters_kJ_per_mol": -43.0}, {"hydrogen_bonds_given_to_the_outer_waters": 4, "hydrogen_bonds_taken_from_them": 6, "ωB97M-V_charge_on_them_e": -0.42, "B3LYP-D4_bonds_to_the_centre_Å": {"OH": [2.008, 2.03, 2.034], "H₂O": [2.094]}, "ωB97M-V_chemical_potential_less_that_with_no_outer_waters_kJ_per_mol": -46.7}, {"hydrogen_bonds_given_to_the_outer_waters": 4, "hydrogen_bonds_taken_from_them": 7, "ωB97M-V_charge_on_them_e": -0.45, "B3LYP-D4_bonds_to_the_centre_Å": {"OH": [2.007, 2.03, 2.038], "H₂O": [2.098]}, "ωB97M-V_chemical_potential_less_that_with_no_outer_waters_kJ_per_mol": -37.7}], "the_first_cluster's_B3LYP-D4_atoms_Å": "Pd 0.000 0.000 0.000; O 0.715 -1.846 -0.335; O -1.324 -0.266 -1.533; O 1.262 0.312 1.545; O -0.741 1.945 0.264; H 1.409 -2.045 0.314; H -1.554 -1.210 -1.557; H 2.029 -0.289 1.462; H -1.634 1.984 -0.159; H -0.916 2.126 1.233; O -0.304 -0.086 3.577; H 0.192 -0.264 4.389; H 0.377 -0.001 2.829; O -2.778 -3.495 1.477; H -2.355 -4.205 1.983; H -2.272 -3.453 0.624; O 0.131 0.319 -3.665; H -0.351 0.038 -4.456; H -0.474 0.097 -2.892; O -2.790 -1.121 2.900; H -2.724 -1.956 2.380; H -1.870 -0.863 3.133; O -3.836 1.202 1.889; H -3.675 1.248 0.923; H -3.516 0.309 2.167; O 3.352 -1.566 1.055; H 4.094 -1.647 1.672; H 3.737 -1.202 0.219; O 4.142 -0.504 -1.351; H 3.394 -0.840 -1.917; H 4.944 -0.884 -1.738; O 1.695 2.818 2.358; H 0.796 3.087 2.600; H 1.577 1.885 2.021; O 1.999 -1.515 -2.662; H 1.426 -0.862 -3.124; H 1.511 -1.689 -1.808; O -1.424 -3.231 -0.856; H -1.215 -4.025 -1.369; H -0.540 -2.806 -0.625; O -1.457 2.314 2.819; H -2.371 2.027 2.581; H -1.059 1.516 3.238; O -3.168 1.408 -0.847; H -2.563 0.683 -1.218; H -3.575 1.855 -1.604"}], "run_times": ["a search by a learned potential (OrbMol-v2, with a cheap continuum), with single points by B3LYP-D4 in C-PCM water in PySCF, 3 runs (3 to 16 atoms): 18 to 148 s each on 8 vCPUs (AMD EPYC).", "relaxation of the likeliest forms by B3LYP-D4 in C-PCM water, in PySCF, 2 runs (16 atoms): 269 to 353 s each on 8 vCPUs (AMD EPYC).", "a search by a learned potential (OrbMol-v2, with a cheap continuum), with single points and forces by B3LYP-D4 in C-PCM water in PySCF, 2 runs (10 to 16 atoms): 108 to 186 s each on 8 vCPUs (AMD EPYC).", "relaxation of the likeliest forms by B3LYP-D4 in C-PCM water, in PySCF, 4 runs (3 to 10 atoms): 17 to 379 s each on 4 vCPUs (AMD EPYC).", "vibrations by B3LYP-D4 in C-PCM water, in PySCF, 3 runs (2 to 10 atoms): 5 to 190 s each on 4 vCPUs (AMD EPYC).", "def2-TZVPD single points in PySCF, in four functionals in SMD water, and in ωB97M-V also in C-PCM and a vacuum, 10 runs (2 to 16 atoms): 5 to 401 s each on 4 vCPUs (AMD EPYC, Intel Xeon).", "vibrations by B3LYP-D4 in C-PCM water, in PySCF, 2 runs (16 atoms): 191 to 276 s each on 16 vCPUs (AMD EPYC).", "a search of outer waters by a learned potential (OrbMol-v2, with a cheap continuum), 6 runs (46 to 52 atoms): 392 to 1,127 s each on 32 vCPUs (AMD EPYC, Intel Xeon).", "relaxation with outer waters by B3LYP-D4 in C-PCM water, in PySCF, 9 runs (46 to 52 atoms): 396 to 746 s each on 16 vCPUs (AMD EPYC, Intel Xeon).", "vibrations with outer waters by B3LYP-D4 in C-PCM water, in PySCF, 9 runs (46 to 52 atoms): 1,443 to 3,339 s each on 32 vCPUs (AMD EPYC, Intel Xeon).", "def2-TZVPD single points in PySCF, in three functionals in SMD water, 6 runs (46 to 52 atoms): 791 to 1,534 s each on 16 vCPUs (AMD EPYC, Intel Xeon).", "a search by a learned potential (OrbMol-v2, with a cheap continuum and a closed-shell stand-in for the centre), with single points by B3LYP-D4 in C-PCM water in PySCF (7 atoms): 49 s on 8 vCPUs (AMD EPYC).", "a search by a learned potential (OrbMol-v2, with a cheap continuum and a closed-shell stand-in for the centre), with single points and forces by B3LYP-D4 in C-PCM water in PySCF (10 atoms): 111 s on 8 vCPUs (AMD EPYC).", "a search of outer waters by a learned potential (OrbMol-v2, with a cheap continuum), with a closed-shell stand-in for the centre, 3 runs (46 atoms): 886 to 1,007 s each on 32 vCPUs (AMD EPYC).", "relaxation by B3LYP-D4 in C-PCM water, in PySCF (2 atoms): 17 s on 4 vCPUs (AMD EPYC)."]}